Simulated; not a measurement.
{"formula": "NiPd3", "space_group": "I4/mmm", "property": "band gap", "method": {"name": "HSE06, without phonons or spin–orbit coupling", "program": "dft", "known_error": "In our tests HSE06 closed several narrow gaps, of up to 0.3 eV, and an optical one of 0.75 eV. A zero can also be false where the real crystal has a lower symmetry."}, "notes": ["The remaining notes are on the crystal's structure and ground state.", "r²SCAN can give a metal moments that are too large, or that the real one lacks, and can choose the wrong order."], "caution": "The crystal's structure or ground state is in some doubt; see the notes after the results.", "structure": {"cell": {"a": 3.832, "c": 15.374}, "sites": [["Ni", "4e", 0, 0, 0.1256], ["Pd", "4c", 0, 0.5, 0], ["Pd", "4d", 0, 0.5, 0.25], ["Pd", "4e", 0, 0, 0.3751]], "relaxed_in": "r²SCAN", "starting_structure": "a calculated one from the Alexandria database"}, "values": {"band_gap_eV": 0.0}, "ground_state": {"method": "r²SCAN", "program": "dft", "energy_above_hull_meV_per_atom": 38, "band_gap_eV": 0.0, "magnetic_order": "ferromagnetic"}, "notes_on_the_results": {"notes": ["Neither spin has a gap at the Fermi level in HSE06.", "HSE06's result is from a start with a U on the d or f orbitals (but none in the result), which ends 55 meV per atom below the usual start, with no atom moved.", "The remaining notes are on the crystal's structure and ground state.", "The crystal lies 38 meV per atom above another structure of this formula, one built by analogy with a form of NiPdPt₂, in space group P4/mmm.", "A distortion to a lower symmetry shifts atoms by up to 0.01 Å, which is averaged out in the structure that is given."]}, "run_times": {"this_property": ["HSE06 single point with band energies (8 atoms, 135 k-points, bands at 15 k-points, spin-polarised): 8.2 min on 16 vCPUs (AMD EPYC).", "HSE06 single point (8 atoms, 135 k-points, spin-polarised): 29 s on 16 vCPUs (AMD EPYC).", "HSE06 single point with band energies (8 atoms, 135 k-points, bands at 15 k-points, spin-polarised): 55 s on 16 vCPUs (AMD EPYC).", "Together these used 2.6 vCPU-hours."]}}